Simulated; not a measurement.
{"formula": "CeCo3B2", "space_group": "P6/mmm", "property": "relaxed structure and ground state", "method": {"name": "LDA", "program": "dft", "in_general": "The crystal is relaxed with density functional theory in a plane-wave PAW code, using LDA, the local density approximation, with spin. DFT starts from a learned potential's guess (PET-MAD or PET-OMat) where that lies near the starting structure, and from the starting structure too where the guess goes far. A few collinear magnetic orders are tried wherever a moment survives, and the relaxation keeps the starting symmetry unless such an order lowers it. All this is at 0 K, for perfectly ordered crystals, without zero-point energy, spin–orbit coupling, a Hubbard U or long-range dispersion forces.", "caveats": ["Its PAW files were made for PBE, and in tests two programs' LDA formation energies typically differed by 0.01 eV per atom, and by 0.02 in oxides."]}, "notes": ["Ce's 4f electrons are in the valence. Functionals often place such levels poorly, and we haven't tested LDA on them."], "values": {"volume_Å3_per_atom": 10.4, "density_g_per_cm3": 9.01, "formation_energy_eV_per_atom": -0.567, "band_gap_eV": 0.0, "magnetic_order": "none"}, "structure": {"cell": {"a": 4.937, "c": 2.956}, "sites": [["Ce", "1a", 0, 0, 0], ["Co", "3g", 0.5, 0, 0.5], ["B", "2c", "1/3", "2/3", 0]], "relaxed_in": "LDA", "starting_structure": "a measured one from the Crystallography Open Database", "before_relaxation": {"space_group": "P6/mmm", "cell": {"a": 5.061, "c": 3.038}, "sites": [["Ce", "1a", 0, 0, 0], ["Co", "3g", 0.5, 0, 0.5], ["B", "2c", "1/3", "2/3", 0]]}}, "measured": ["Measured at an unlisted temperature: a = 5.061 Å and c = 3.038 Å (Monatshefte für Chemie 104, 1623, 1973; COD 1510931). The relaxed volume is 7.4% smaller."], "notes_on_the_results": {"notes": ["Relaxed CeCo₃B₂: space group P6/mmm, 6 atoms in the primitive cell, 10.40 Å³ per atom, 9.01 g/cm³", "Neighbours: Ce has 6 B at 2.85 Å, 12 Co at 2.88 Å and 2 Ce at 2.96 Å. Co has 4 B at 2.05 Å, 4 Co at 2.47 Å and 4 Ce at 2.88 Å. B has 6 Co at 2.05 Å and 3 Ce at 2.85 Å [BCo₆Ce₃ tricapped trigonal prism].", "Formation energy: −0.567 eV per atom, from fcc Ce (space group Fm-3m), ferromagnetic hcp Co (space group P6_3/mmc) and α-rhombohedral B (space group R-3m).", "Magnetism: no moments. No lower state came from starting with parallel or opposed spins.", "Band gap (LDA): none, so it is a metal. The density of states at the Fermi level, averaged over about 0.1 eV, is 0.43 per eV per atom."]}, "run_times": {"this_calculation": ["LDA single point, 15 runs: from 2 s (6 atoms, 588 k-points, light settings) to 66 s (12 atoms, 288 k-points, spin-polarised, light settings) on 4 vCPUs, summing to 5.5 min.", "LDA relaxation, 2 runs (6 atoms, 6 steps): 11 s (832 k-points) and 40 s (1,700 k-points) on 4 vCPUs.", "LDA single point with band energies (6 atoms, 832 k-points, bands at 272 k-points): 8 s on 4 vCPUs (AMD EPYC).", "Together these used 26 vCPU-minutes."]}}